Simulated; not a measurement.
{"material": "amorphous SiO₂/largely crystalline HfO₂ with an oxide layer of 75% Na and 25% Ti", "family": "dipole layers between amorphous silica and largely crystalline hafnia", "design": {"dopant": "Ti", "codopant": "Na", "share": 75}, "added_cations_1e14_per_cm2": {"Na": 5.44, "Ti": 1.81}, "method": "Learned potentials made this structure. NEP89 quenched the two films, and PET-MAD relaxed them, and then, with every mass set to 25 u, melted the middle of the stack at 5000 K, held it at 3200 K for 4.5 ps, cooled it to 1400 K in 9 ps and then to 100 K, and relaxed it. r²SCAN at 500 eV (PAW, Γ point, dipole correction) then relaxed it for up to 12 steps, towards 0.12 eV/Å. Atoms tagged 0 stayed where the potentials put them, and those tagged 2 moved as one body. The undoped stacks' and crystalline oxides' values were calculated beforehand in the DFT code, with the same PAW files. A threshold shift is the vacuum step of a blank, which is the same stack with a layer of HfO₂, less this stack's.", "check_against_measurements": "This method missed its check: for six elements, differences between mean shifts were 0.32 V off, where 0.25 was allowed and predicting no change gives 0.44. That supports a large change's direction, and not its size. The other quantities are unchecked. No measured shift was compared for Na. Measured with Ti alone, in other stacks: about +0.25 V for 1 nm of its oxide (Maeng et al., Applied Physics Letters 96, 082905, 2010).", "limits": "There is no silicon channel, gate metal or fixed charge, and the layer was put at the interface by hand. The potentials have no explicit long-range electrostatics. PET-MAD's energies favour large dipoles more than r²SCAN's do, so it probably exaggerates differences between layers. The slab's free faces can set its gap. The melt's height is fixed by an assumed volume for each oxide, which the added thickness mostly repeats.", "note": "This is one small glass. Its step scatters from glass to glass by 0.6 to 1.2 V, depending on the layer, so only the mean of many is a prediction. A state's shares are as the DFT code divides it among the atoms, and another division would give other shares.", "zero_of_the_shifts": "The blank only adds HfO₂ to HfO₂, which should shift nothing, yet its vacuum step lies 0.26 ± 0.05 V from that of the stack with no layer, for an unknown cause. So the zero of these shifts is unsure by about that much, and those from the blank were mostly more negative than the measured ones.", "threshold_shift_of_all_cells_V": {"mean": -1.309, "standard_error": 0.075, "cells": 128, "mean_from_the_stack_with_no_layer": -1.045}, "r2SCAN": {"vacuum_step_hafnia_less_silica_eV": -0.634, "slab_gap_eV": 3.318, "highest_filled_state_shares": {"O": 0.95, "Si": 0.0, "Hf": 0.05, "Na": 0.0, "Ti": 0.0}, "lowest_empty_state_shares": {"O": 0.2, "Si": 0.01, "Hf": 0.02, "Na": 0.01, "Ti": 0.76}, "threshold_shift_V": -0.789, "largest_force_left_eV_per_angstrom": 0.058, "dopants": {"Na": {"effective_coordination_number": 4.07, "oxygen_bond_angstrom": 2.415, "share_of_its_oxygens_on_Si": 0.76, "share_of_its_oxygens_on_Hf": 0.43}, "Ti": {"effective_coordination_number": 4.3, "oxygen_bond_angstrom": 1.877, "share_of_its_oxygens_on_Si": 0.5, "share_of_its_oxygens_on_Hf": 0.5}}, "Si_O_Si_bridges": 42, "oxygens_on_one_Si": 13, "O_O_bonds": 0}, "structure_from_the_learned_potentials": {"cell_angstrom": [10.5, 10.5, 28.0], "elements": "O O Si O O O O O O Si Si O Si Si Si O O O Si O O O Si O O O Si Si O O Si O O O Si O Si O O Si O O O O O Si O Si O Si Si O O Si Si Si O O O O O Si O O O O Si Si O O O O Hf Hf O Hf O O Hf O Hf O O Hf Hf O Hf O Hf O O O O O O Hf O O O O O Hf O Hf O O Hf Hf O O Hf O O O O O O O O O Hf O O O O Hf O O Hf Hf Hf O O Hf O Hf Hf O O O O O Hf O Na O O Ti O Na Na O O Na Ti O O Na Na", "tags": "100001000111110101000100000111101001000111011101100111001001000100101010111212121111222121222211111122111121212122212122121122121111222222221122111111111111111", "positions_angstrom": [[5.301, 4.509, 10.017], [2.27, 1.735, 8.232], [4.449, 5.534, 6.034], [8.019, 7.15, 5.041], [8.524, 3.012, 6.266], [1.003, 4.52, 10.15], [5.318, 6.712, 5.293], [0.569, 9.319, 8.481], [6.514, 10.289, 7.532], [2.236, 0.789, 9.593], [2.054, 8.588, 11.175], [5.855, 8.567, 9.616], [8.514, 3.355, 12.304], [2.56, 0.668, 14.204], [6.81, 8.898, 8.349], [10.212, 8.662, 15.65], [5.598, 1.404, 5.669], [8.328, 9.034, 8.989], [6.651, 0.181, 5.934], [6.735, 7.722, 7.239], [9.37, 0.597, 7.685], [3.617, 0.79, 13.008], [8.494, 4.187, 7.378], [1.124, 5.967, 8.157], [9.398, 8.479, 6.732], [2.342, 7.92, 7.01], [1.857, 1.486, 6.644], [0.021, 3.259, 9.797], [3.453, 1.454, 10.449], [1.263, 5.618, 16.939], [5.608, 4.187, 11.596], [7.057, 4.287, 8.079], [4.542, 7.429, 14.247], [2.818, 5.676, 5.94], [5.484, 4.293, 8.424], [2.057, 4.602, 14.486], [4.62, 2.615, 6.166], [8.17, 0.663, 5.497], [8.886, 5.684, 6.962], [5.241, 8.919, 11.111], [1.157, 8.366, 12.543], [6.1, 7.909, 12.094], [1.88, 10.378, 6.412], [3.687, 8.539, 11.392], [0.748, 1.81, 10.022], [0.718, 6.106, 9.729], [4.791, 5.529, 7.629], [1.264, 5.71, 15.259], [5.47, 0.014, 11.39], [1.972, 9.331, 7.645], [1.638, 6.504, 6.69], [9.436, 3.262, 11.005], [8.397, 1.809, 12.786], [5.69, 6.844, 13.307], [9.27, 1.555, 6.362], [6.573, 7.714, 5.619], [1.823, 7.168, 10.382], [0.367, 1.914, 6.085], [4.869, 4.063, 5.434], [5.072, 2.717, 11.999], [4.868, 2.918, 7.768], [9.285, 6.987, 6.08], [3.149, 9.836, 8.637], [5.074, 5.448, 12.516], [9.59, 3.572, 8.406], [6.321, 9.27, 5.147], [4.418, 1.244, 11.7], [9.541, 9.507, 7.988], [1.634, 10.083, 10.684], [3.066, 2.214, 5.847], [9.765, 6.569, 10.152], [0.346, 6.641, 5.689], [4.927, 6.746, 18.745], [9.881, 1.693, 17.649], [10.255, 5.854, 19.232], [3.193, 0.712, 21.421], [6.667, 0.448, 19.388], [8.443, 9.804, 20.943], [4.96, 9.952, 18.739], [6.692, 7.399, 22.956], [8.187, 5.172, 15.107], [7.003, 0.774, 14.975], [1.736, 8.252, 17.44], [6.905, 1.983, 16.622], [10.193, 5.96, 21.433], [3.189, 4.586, 22.906], [8.446, 3.295, 22.529], [1.19, 0.666, 17.337], [4.944, 8.547, 22.527], [6.466, 8.491, 18.507], [1.444, 7.076, 21.14], [4.942, 1.83, 21.136], [4.943, 7.078, 21.138], [3.191, 9.836, 22.889], [9.896, 8.558, 18.523], [8.136, 9.605, 18.865], [8.261, 0.391, 17.349], [3.09, 0.461, 19.178], [8.062, 2.959, 17.991], [4.086, 9.851, 16.86], [10.191, 7.398, 22.955], [3.193, 5.959, 21.433], [9.401, 9.782, 13.5], [1.558, 4.652, 18.758], [3.217, 5.747, 19.318], [10.447, 3.394, 18.511], [6.692, 5.962, 21.43], [3.142, 1.5, 17.261], [10.197, 2.145, 22.949], [6.883, 3.764, 15.643], [8.443, 8.55, 22.528], [7.074, 6.424, 14.053], [8.448, 4.554, 20.95], [1.447, 1.83, 21.131], [1.438, 9.801, 20.942], [10.116, 0.466, 19.308], [6.695, 9.842, 22.899], [3.849, 8.35, 19.073], [4.948, 9.802, 20.943], [10.198, 4.588, 22.907], [1.315, 9.703, 18.771], [3.193, 2.142, 22.956], [6.747, 5.743, 19.262], [2.489, 9.636, 14.762], [4.938, 4.552, 20.95], [4.942, 3.295, 22.531], [1.88, 7.19, 14.966], [6.693, 4.588, 22.901], [8.517, 4.769, 18.772], [3.43, 8.133, 15.986], [10.388, 7.268, 17.069], [2.694, 3.304, 17.821], [8.442, 7.078, 21.138], [10.195, 0.71, 21.423], [6.693, 2.148, 22.952], [1.443, 8.545, 22.527], [6.693, 0.713, 21.424], [3.195, 7.396, 22.959], [10.192, 9.84, 22.898], [8.444, 1.829, 21.136], [2.913, 1.792, 15.295], [5.154, 1.666, 17.435], [1.446, 3.294, 22.529], [1.443, 4.55, 20.948], [2.798, 6.258, 12.914], [10.16, 5.959, 15.078], [0.997, 0.704, 13.726], [0.607, 9.22, 14.173], [4.445, 6.613, 16.858], [10.288, 0.644, 11.674], [0.601, 2.951, 14.244], [9.458, 1.885, 15.602], [7.204, 4.161, 11.765], [4.067, 4.426, 15.812], [8.628, 0.802, 14.315], [9.077, 4.181, 13.56], [8.62, 5.891, 17.055], [9.275, 7.641, 12.127], [7.74, 6.221, 9.546]]}, "structure_after_r2SCAN": {"cell_angstrom": [10.5, 10.5, 28.0], "elements": "O O Si O O O O O O Si Si O Si Si Si O O O Si O O O Si O O O Si Si O O Si O O O Si O Si O O Si O O O O O Si O Si O Si Si O O Si Si Si O O O O O Si O O O O Si Si O O O O Hf Hf O Hf O O Hf O Hf O O Hf Hf O Hf O Hf O O O O O O Hf O O O O O Hf O Hf O O Hf Hf O O Hf O O O O O O O O O Hf O O O O Hf O O Hf Hf Hf O O Hf O Hf Hf O O O O O Hf O Na O O Ti O Na Na O O Na Ti O O Na Na", "tags": "100001000111110101000100000111101001000111011101100111001001000100101010111212121111222121222211111122111121212122212122121122121111222222221122111111111111111", "positions_angstrom": [[5.315, 4.468, 10.019], [2.27, 1.735, 8.232], [4.449, 5.534, 6.034], [8.019, 7.15, 5.041], [8.524, 3.012, 6.266], [1.075, 4.468, 10.105], [5.318, 6.712, 5.293], [0.569, 9.319, 8.481], [6.514, 10.289, 7.532], [2.273, 0.756, 9.582], [2.12, 8.534, 11.141], [5.849, 8.53, 9.585], [8.565, 3.236, 12.246], [2.618, 0.544, 14.138], [6.81, 8.898, 8.349], [10.324, 8.531, 15.614], [5.598, 1.404, 5.669], [8.328, 9.036, 8.984], [6.651, 0.181, 5.934], [6.735, 7.722, 7.239], [9.37, 0.597, 7.685], [3.652, 0.66, 12.926], [8.494, 4.187, 7.378], [1.124, 5.967, 8.157], [9.398, 8.479, 6.732], [2.342, 7.92, 7.01], [1.857, 1.486, 6.644], [0.065, 3.224, 9.766], [3.502, 1.428, 10.411], [1.404, 5.427, 16.759], [5.645, 4.108, 11.586], [7.057, 4.287, 8.079], [4.659, 7.397, 14.172], [2.818, 5.676, 5.94], [5.484, 4.293, 8.424], [2.144, 4.506, 14.262], [4.62, 2.615, 6.166], [8.17, 0.663, 5.497], [8.886, 5.684, 6.962], [5.295, 8.872, 11.094], [1.243, 8.256, 12.498], [6.186, 7.848, 12.028], [1.88, 10.378, 6.412], [3.749, 8.479, 11.371], [0.768, 1.758, 10.006], [0.769, 6.062, 9.738], [4.791, 5.529, 7.629], [1.37, 5.594, 15.085], [5.535, -0.031, 11.344], [1.972, 9.331, 7.645], [1.638, 6.504, 6.69], [9.48, 3.26, 10.953], [8.495, 1.672, 12.663], [5.795, 6.785, 13.246], [9.27, 1.555, 6.362], [6.573, 7.714, 5.619], [1.9, 7.126, 10.326], [0.367, 1.914, 6.085], [4.869, 4.063, 5.434], [5.083, 2.656, 12.002], [4.868, 2.918, 7.768], [9.285, 6.987, 6.08], [3.149, 9.836, 8.637], [5.153, 5.39, 12.492], [9.59, 3.572, 8.406], [6.321, 9.27, 5.147], [4.463, 1.18, 11.658], [9.541, 9.507, 7.988], [1.699, 10.036, 10.674], [3.066, 2.214, 5.847], [9.829, 6.511, 10.215], [0.346, 6.641, 5.689], [5.118, 6.546, 18.57], [10.054, 1.54, 17.5], [10.445, 5.704, 19.059], [3.379, 0.531, 21.254], [6.853, 0.285, 19.215], [8.629, 9.622, 20.776], [5.152, 9.772, 18.58], [6.878, 7.218, 22.789], [8.287, 5.074, 15.012], [7.128, 0.642, 14.863], [1.889, 8.065, 17.343], [7.07, 1.842, 16.507], [10.379, 5.778, 21.266], [3.375, 4.404, 22.739], [8.632, 3.114, 22.362], [1.362, 0.502, 17.19], [5.13, 8.365, 22.36], [6.664, 8.326, 18.316], [1.63, 6.894, 20.973], [5.128, 1.649, 20.969], [5.129, 6.897, 20.971], [3.377, 9.655, 22.722], [10.072, 8.39, 18.422], [8.314, 9.448, 18.699], [8.449, 0.234, 17.188], [3.268, 0.284, 19.029], [8.242, 2.776, 17.882], [4.243, 9.722, 16.712], [10.377, 7.217, 22.788], [3.379, 5.778, 21.266], [9.486, 9.617, 13.442], [1.744, 4.492, 18.597], [3.399, 5.577, 19.15], [10.618, 3.245, 18.361], [6.878, 5.781, 21.263], [3.314, 1.341, 17.142], [10.383, 1.964, 22.782], [7.028, 3.64, 15.55], [8.629, 8.368, 22.361], [7.194, 6.352, 13.951], [8.634, 4.373, 20.783], [1.633, 1.648, 20.964], [1.624, 9.62, 20.775], [10.286, 0.308, 19.149], [6.881, 9.66, 22.732], [4.054, 8.16, 18.863], [5.134, 9.621, 20.776], [10.384, 4.406, 22.74], [1.471, 9.549, 18.625], [3.379, 1.961, 22.789], [6.938, 5.567, 19.099], [2.567, 9.52, 14.713], [5.125, 4.37, 20.783], [5.128, 3.114, 22.364], [1.999, 7.077, 14.86], [6.88, 4.407, 22.734], [8.708, 4.583, 18.634], [3.561, 7.99, 15.919], [10.545, 7.083, 16.987], [2.877, 3.154, 17.675], [8.628, 6.897, 20.972], [10.381, 0.529, 21.256], [6.879, 1.967, 22.785], [1.629, 8.364, 22.36], [6.879, 0.532, 21.257], [3.382, 7.214, 22.792], [10.378, 9.658, 22.731], [8.63, 1.648, 20.969], [3.003, 1.69, 15.191], [5.322, 1.513, 17.301], [1.632, 3.113, 22.362], [1.629, 4.369, 20.781], [2.892, 6.212, 12.775], [10.27, 5.865, 14.908], [1.054, 0.572, 13.67], [0.706, 9.085, 14.143], [4.595, 6.419, 16.693], [10.31, 0.468, 11.592], [0.696, 2.84, 14.096], [9.586, 1.77, 15.468], [7.238, 4.031, 11.727], [4.092, 4.235, 15.639], [8.754, 0.664, 14.209], [9.144, 4.049, 13.497], [8.785, 5.725, 16.931], [9.354, 7.42, 12.284], [7.774, 6.138, 9.692]]}, "run_times": ["melt and quench of 2 cells with the learned potential PET-MAD, 64 runs (159 atoms): 2,550 to 6,234 s each on 4 vCPUs (AMD EPYC, Intel Xeon).", "r²SCAN relaxation, 128 runs (159 atoms): 99 to 938 s each on 16 vCPUs (AMD EPYC, Intel Xeon).", "HSE06 single point, 4 runs (159 atoms): 542 to 815 s each on 16 vCPUs (AMD EPYC, Intel Xeon)."]}